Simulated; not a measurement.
{"formula": "C10H6CaN4O4", "space_group": "I4_1/amd", "property": "band gap", "method": {"name": "HSE06, without phonons or spin–orbit coupling, but for the values that name the coupling", "program": "dft"}, "notes": ["HSE06's band edges were sought on its k-mesh, at points where the ground state's bands lie at or near their edges, and where its own levels pointed to a narrower gap. So a place that symmetry doesn't fix is usually taken from those bands, and is only rough.", "Coordinates of k are in the reciprocal axes of the conventional cell."], "structure": {"origin_choice": 2, "cell": {"a": 6.495, "c": 25.402}, "sites": [["Ca", "4a", 0, 0.75, 0.125], ["C", "8e", 0, 0.25, 0.1081], ["C", "8e", 0, 0.25, 0.168], ["C", "8e", 0, 0.25, 0.2727], ["C", "16h", 0, 0.0676, 0.2444], ["O", "16h", 0, 0.0782, 0.0857], ["N", "16h", 0, 0.0668, 0.1917], ["H", "8e", 0, 0.25, 0.3153], ["H", "16h", 0, 0.0802, 0.7358]], "relaxed_in": "r²SCAN+rVV10", "starting_structure": "a measured one from the Crystallography Open Database"}, "values": {"band_gap_eV": 4.62, "gap_type": "direct", "valence_top_at": "near k = (0.42, 0.42, 0)", "conduction_bottom_at": "near k = (0.42, 0.42, 0)", "least_direct_gap_eV": 4.62, "band_gap_with_spin_orbit_eV": 4.62}, "ground_state": {"method": "r²SCAN+rVV10", "program": "dft", "energy_above_hull_meV_per_atom": 218, "band_gap_eV": 3.35, "magnetic_order": "none"}, "notes_on_the_results": {"notes": ["The valence bands are as high at a point near k = (0.5, 0.3, 0.5), to within 0.01 eV.", "Spin–orbit coupling doesn't change the gap in r²SCAN on this structure, and so is taken not to change HSE06's."], "on_the_method": {"known_error": "In our tests on crystals other than halides to which it gave 4 to 6 eV, HSE06 missed 14 measured band gaps by 0.4 eV on average, nearly always too narrow, and 28 edges of absorption by as much, either way."}}, "run_times": {"this_property": ["HSE06 single point with band energies (50 atoms, 9 k-points, bands at 6 k-points): 39 s on 16 vCPUs (AMD EPYC).", "r²SCAN single point (50 atoms, 25 k-points): 14 s on 4 vCPUs (AMD EPYC).", "r²SCAN single point (50 atoms, 64 k-points): 9 s on 16 vCPUs (AMD EPYC).", "r²SCAN single point with band energies, 2 runs (50 atoms, 25 k-points): 14 s (bands at 27 k-points) and 17 s (bands at 17 k-points) on 16 vCPUs (AMD EPYC).", "r²SCAN+SOC single point with band energies (50 atoms, 25 k-points, with a search for the band edges over many further k-points): 26 s on 16 vCPUs (AMD EPYC).", "Together these used 29 vCPU-minutes.", "Of these, the runs added for a study of the band edges with spin–orbit coupling (methods run: r²SCAN, r²SCAN+SOC) used 19 vCPU-minutes.", "A calculation may also rest on runs that weren't added for it."]}}